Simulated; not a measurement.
{"formula": "Tl3UF8", "space_group": "I4/mmm", "property": "orbital make-up of the electronic states", "method": {"name": "r²SCAN+U (U = 1 eV on uranium), with Löwdin's projections of the states", "program": "dft", "known_error": "We haven't tested it with a U on an f shell, and without a U another choice of orbitals often changes a share by 10 to 60% of itself, and typically moves a centre by 0.1 eV, or by 0.3 for an early metal's d and 0.7 for a metal's p."}, "notes": ["The DFT code projects the states on free atoms' orbitals, made orthogonal by Löwdin's method, and our own script averages over energy, so counts and shares are approximate.", "A shell's centre is the mean energy of the middle 80% of its filled states, over all its element's atoms, and its marks are the means around their 10% and 90% points. Its count includes its share of the bonds, so a formally empty shell has one too.", "What a shell has below the lowest energy that is counted, as in the 2s bands of N, O and F, is left out, so its count can be short.", "Energies are from the valence-band top, and states are counted down to −12 eV, or −17 for Tl 6s. A shell may have gaps between its marks, so its centre is a mean and needn't be a level. Weight in a distant band can pull a mark far out, and the centre too.", "The U lowers the filled states of the shell that it acts on and raises the empty ones, so these figures depend on its size.", "In reality the 5f states of U are much changed by spin–orbit coupling and by correlation, which are left out, so their figures are only a rough guide.", "The shares of the highest filled and the lowest empty state are means over any states that are degenerate with them. Those within 0.3 eV can differ, since a flatter band nearby can outweigh that state.", "The rest of the states lies in shells that aren't named, such as most elements' outer s, or in no orbital, as between the atoms. Most metals' empty p shells aren't projected on, so their neighbours' counts and shares take in part of that weight.", "The d shell of U is wide enough to take in part of the neighbours' states, so its weight in the filled states can be too high.", "These states are calculated without spin–orbit coupling, which would split Tl 6p.", "The remaining notes are on the crystal's structure and ground state.", "The ground state's moments on uranium are the spins alone, without the orbital moments that spin–orbit coupling brings. The real moments on uranium, and their order, may be quite different, or they may vanish.", "In our tests on UO₂, CeO₂ and CeF₃, the gap in r²SCAN+U was about 1 to 3 eV too narrow (against the measured gaps in Chen and Kaltsoyannis, J. Phys. Chem. C 126, 11426, 2022; Lukens et al., Chemical Science, 2023; and Itoh et al., Journal of Luminescence, 2009).", "With spin–orbit coupling a gap in r²SCAN+U is usually too narrow, so it needn't be nearer the real one than the gap without.", "r²SCAN+U can choose the wrong magnetic order, or give one to a crystal that really has none."], "caution": "The crystal's structure or ground state is in some doubt; see the notes after the results.", "structure": {"cell": {"a": 6.148, "c": 12.18}, "sites": [["Tl", "2a", 0, 0, 0], ["Tl", "4d", 0, 0.5, 0.25], ["U", "2b", 0, 0, 0.5], ["F", "16m", 0.2069, 0.2069, 0.3953]], "relaxed_in": "r²SCAN+U (U = 1 eV on uranium)", "starting_structure": "a calculated one, made by putting other elements into a structure from the Materials Project or the Crystallography Open Database and relaxing it with the learned potential PET-OMat"}, "values": {"filled_shells": {"Tl 6s": {"electrons_per_atom": 1.9, "centre_eV": -2.49, "lower_mark_eV": -5.3, "upper_mark_eV": -1.1}, "Tl 6p": {"electrons_per_atom": 0.4, "centre_eV": -4.01, "lower_mark_eV": -5.1, "upper_mark_eV": -2.4}, "U 6d": {"electrons_per_atom": 1.3, "centre_eV": -4.94, "lower_mark_eV": -5.4, "upper_mark_eV": -4.2}, "U 5f": {"electrons_per_atom": 2.3, "centre_eV": -2.3, "lower_mark_eV": -4.5, "upper_mark_eV": -0.1}, "F 2p": {"electrons_per_atom": 5.5, "centre_eV": -3.67, "lower_mark_eV": -5.1, "upper_mark_eV": -2.4}}, "shares_within_0.3_eV_of_the_valence_band_top_percent": {"U 5f": 77, "F 2p": 16, "Tl 6s": 4, "Tl 6p": 1, "the rest": 1}, "shares_within_0.3_eV_of_the_conduction_band_bottom_percent": {"U 5f": 89, "F 2p": 9, "Tl 6p": 1, "the rest": 1}, "shares_of_the_highest_filled_state_percent": {"U 5f": 67, "F 2p": 22, "Tl 6s": 9, "Tl 6p": 1, "the rest": 2}, "shares_of_the_lowest_empty_state_percent": {"U 5f": 91, "F 2p": 6, "Tl 6p": 2, "the rest": 1}, "other_spins_edge_below_the_valence_band_top_eV": 0.92, "other_spins_edge_above_the_conduction_band_bottom_eV": 0.74, "top_and_bottom_have_opposite_spins": false}, "ground_state": {"method": "r²SCAN+U", "program": "dft", "energy_above_hull_meV_per_atom": 4, "magnetic_order": "ferromagnetic", "kind_of_order_is_decided_in_this_method": false}, "notes_on_the_results": {"notes": ["The remaining notes are on the crystal's structure and ground state.", "The magnetic order is undecided, since the lowest states are too close to rank with confidence.", "The gap depends on the order: in r²SCAN+U and on the same k-points, another state, with opposed spins and no net moment, has a gap that is 0.12 eV wider.", "The electrons with a U may settle in several states, and this is the lowest that a search found in this cell."]}, "run_times": {"this_property": ["r²SCAN+U single point with density of states (12 atoms, 5×5×5 k-mesh, 10×10×10 k-mesh for the density of states, spin-polarised): 59 s on 16 vCPUs (Intel Xeon)."]}}